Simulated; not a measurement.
{"formula": "NiCrTe3", "space_group": "R-3", "property": "electric field gradients and quadrupole couplings", "method": {"name": "r²SCAN", "program": "our DFT code", "known_error": "In our tests on 74 crystals, none a known magnet or with a U, 83 quadrupole couplings lay typically 10% from the measured ones, but small ones can be far off, and in four salts with nearly degenerate d orbitals Fe's Mössbauer splittings were mostly 1.6 to 3 times too large."}, "notes": ["The gradients are for atoms at rest. Vzz is the tensor's principal value of largest size. A coupling is the size of eQVzz/h, for the isotope's tabulated quadrupole moment Q (Stone, IAEA, INDC(NDS)-0833, 2021).", "Spin–orbit coupling is left out, which can move the gradients at and beside Te. In our tests it moved some heavy elements' by next to nothing, and Bi's in Bi₂Se₃ by over half.", "The gradient at Ni is less sure than the known error says. In our repeats of gradients over 0.3 × 10²¹ V/m² that passed our other checks, our DFT code's and VASP's sizes differed by over a quarter at 17 of 48 sites of Ni and 12 of 44 of Ir, against 4% of all others.", "The gradients are those of the magnetic state, whose order, uneven filling of the orbitals or slight distortion can give a site a gradient or an asymmetry that the structure's symmetry forbids. Where it makes a site's atoms differ, the largest is given. An NQR line leaves out the hyperfine field of that order, which would split it.", "The remaining notes are on the crystal's structure and ground state.", "r²SCAN can give a metal moments that are too large, or that the real one lacks, and can choose the wrong order."], "caution": "Some of these results are doubtful; see the notes after them.", "values": {"sites": {"Ni": {"Vzz_1e21_V_per_m2": -0.07, "asymmetry": 0.0, "isotope": "61Ni", "quadrupole_coupling_size_MHz": 0.277, "highest_NQR_line_MHz": 0.138}, "Cr": {"Vzz_1e21_V_per_m2": 0.68, "asymmetry": 0.0, "Vzz_axis": "along c", "isotope": "53Cr", "quadrupole_coupling_size_MHz": 2.48, "highest_NQR_line_MHz": 1.24}, "Te": {"Vzz_1e21_V_per_m2": -21.1, "asymmetry": 0.18}}}, "structure": {"cell": {"a": 6.875, "c": 17.444}, "sites": [["Ni", "6c", 0, 0, 0.1585], ["Cr", "6c", 0, 0, 0.3434], ["Te", "18f", 0.0114, 0.3535, 0.4188]], "relaxed_in": "r²SCAN", "starting_structure": "a calculated one from the Alexandria database"}, "ground_state": {"method": "r²SCAN", "program": "our DFT code", "energy_above_hull_meV_per_atom": 92, "magnetic_order": "ferromagnetic"}, "notes_on_the_results": {"notes": ["By Löwdin's projections, Cr's d orbitals hold 4.91 electrons, and dxy + dx²−y² − (dxz + dyz)/2 − dz² is −0.01, with z along the axis of Vzz. These counts move charge from anions to cations, so they compare only between sites with like neighbours, and to about 0.03 electron. A positive imbalance makes Vzz more positive, but uneven p orbitals, which aren't counted, often outweigh it.", "At Ni and Te, a coarser mesh of k-points may change the gradient by up to a quarter, or by 0.04 × 10²¹ V/m² where it is small."]}, "run_times": {"this_property": ["Our DFT code, r²SCAN single point with electric field gradients, 2 runs (10 atoms, spin-polarised): 1.8 min (12×12×12 k-mesh) and 2.7 min (10×10×10 k-mesh) on 16 vCPUs.", "Our DFT code, r²SCAN single point (10 atoms, 392 k-points, spin-polarised): 90 s on 16 vCPUs (AMD EPYC).", "Together these used 96 vCPU-minutes."]}}